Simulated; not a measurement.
{"formula": "Ti2CoNi9", "space_group": "P4/mmm", "property": "orbital make-up of the electronic states", "method": {"name": "r²SCAN, with Löwdin's projections of the states", "program": "our DFT code", "known_error": "In our tests on 61 crystals, our DFT code and VASP agreed within 0.05 eV on a centre and 1 point on a share nine times in ten, but another choice of orbitals often changes a share by 10 to 60% of itself, and typically moves a centre by 0.1 eV, or by 0.3 for an early metal's d and 0.7 for a metal's p."}, "notes": ["Our DFT code projects the states on free atoms' orbitals, made orthogonal by Löwdin's method, and our own script averages over energy, so counts and shares are approximate.", "A shell's centre is the mean energy of the middle 80% of its filled states, over all its element's atoms, and its marks are the means around their 10% and 90% points. Its count includes its share of the bonds, so a formally empty shell has one too.", "Energies are from the Fermi level, and states are counted down to −12 eV, or −17 for Ti 3d. A shell may have gaps between its marks, so its centre is a mean and needn't be a level. Weight in a distant band can pull a mark far out, and the centre too.", "Densities of states are of both spins, and are converged to about 5%, except beside narrow peaks and in dips. Those at the Fermi level are averaged over about 0.1 eV, so beside a steep edge they take in its tail.", "The rest of the states lies in shells that aren't named, such as most elements' outer s, or in no orbital, as between the atoms. Most metals' empty p shells aren't projected on, so their neighbours' counts and shares take in part of that weight.", "The remaining notes are on the crystal's structure and ground state.", "r²SCAN puts the magnetic metals Cr, Fe and Co too low in energy beside many of their compounds, so one that has been made can seem unstable, most of all where that element is among its competing phases.", "r²SCAN can give a metal moments that are too large, or that the real one lacks, and can choose the wrong order."], "caution": "Some of these results are doubtful; see the notes after them.", "values": {"filled_shells": {"Ti 3d": {"electrons_per_atom": 3.0, "centre_eV": -2.89, "lower_mark_eV": -4.8, "upper_mark_eV": -1.0}, "Co 3d": {"electrons_per_atom": 7.6, "centre_eV": -3.12, "lower_mark_eV": -5.0, "upper_mark_eV": -0.8}, "Ni 3d": {"electrons_per_atom": 8.8, "centre_eV": -2.26, "lower_mark_eV": -4.0, "upper_mark_eV": -0.8}}, "states_at_the_fermi_level_per_eV_per_atom": 0.77, "shares_at_the_fermi_level_percent": {"Ni 3d": 75, "Co 3d": 12, "Ti 3d": 6, "the rest": 8}, "states_at_the_fermi_level_per_eV_per_atom_of_its_element": {"Ti 3d": 0.27, "Co 3d": 1.09, "Ni 3d": 0.77}}, "structure": {"cell": {"a": 3.551, "c": 10.627}, "sites": [["Ti", "2g", 0, 0, 0.3294], ["Co", "1a", 0, 0, 0], ["Ni", "1c", 0.5, 0.5, 0], ["Ni", "2e", 0, 0.5, 0.5], ["Ni", "2h", 0.5, 0.5, 0.3318], ["Ni", "4i", 0, 0.5, 0.1618]], "relaxed_in": "r²SCAN", "starting_structure": "a calculated one from the Alexandria database"}, "ground_state": {"method": "r²SCAN", "program": "our DFT code", "energy_above_hull_meV_per_atom": 36, "magnetic_order": "ferromagnetic", "kind_of_order_is_decided_in_this_method": false}, "notes_on_the_results": {"notes": ["Averaged over about 0.1 eV, the curve that gives the ranges' means has 0.476 at its own Fermi level, so the figures at the Fermi level depend much on how the states are smeared and sampled.", "Within 1.5 eV of the Fermi level the density of states, per eV and atom and averaged over about 0.1 eV, is highest (2.59) at the lower end of that range. Within 1.5 eV of the Fermi level it is lowest (0.35) at +0.25 eV.", "The remaining notes are on the crystal's structure and ground state.", "The magnetic order is undecided, since the lowest states are too close to rank with confidence."]}, "run_times": {"this_property": ["Our DFT code, r²SCAN single point with density of states (12 atoms, 400 k-points, 2,527-point k-mesh for the density of states, spin-polarised): 68 s on 16 vCPUs (AMD EPYC)."]}}